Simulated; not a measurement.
{"formula": "PtSe2", "space_group": "P-3m1", "property": "optical response and colour of a metal", "method": {"name": "r²SCAN+rVV10", "program": "dft", "known_error": "In our tests on 21 metals, its reflectance near 633 nm missed the measured one by 4 percentage points in the median, but by 19 to 28 in copper, TiN and AuAl₂, and in an earlier test by 38 in VN."}, "notes": ["The spectrum is that of independent particles, without local fields or spin–orbit coupling. The free electrons' damping isn't calculated, but taken as 0.1 eV. The transitions between bands are smeared by 0.1 eV, and their lifetimes, which would smooth peaks and dips, are left out.", "A reflectance is a flat surface's at normal incidence, and the colour is that of its mirror reflection in daylight. They and ε are means over polarisations. The film is free-standing and has that mean ε, and the sunlight is AM1.5G. The sphere is far smaller than the wavelength, and a value for a range is a mean over photon energy. The dip is the lowest clear local minimum from 390 to 750 nm, and its place is only rough.", "Local fields would change ε most for light polarised perpendicular to its layers."], "caution": "Some of these results are doubtful; see the notes after them.", "structure": {"cell": {"a": 3.729, "c": 5.27}, "sites": [["Pt", "1a", 0, 0, 0], ["Se", "2d", "1/3", "2/3", 0.2465]], "relaxed_in": "r²SCAN+rVV10", "starting_structure": "a calculated one from the Open Quantum Materials Database"}, "values": {"unscreened_plasma_energy_of_free_electrons_eV": null, "polarisation_of_plasmon_and_onset": "none, as they are those of the mean ε", "lowest_plasmon_eV": null, "interband_onset_eV": 0.42, "reflectance_percent": {"450 nm": 52, "550 nm": 47, "633 nm": 47, "650 nm": 48}, "permittivity_at_633_nm": {"ε1": 7.7, "ε2": 20}, "dip_in_reflectance": {"wavelength_nm": 580, "reflectance_percent": 47}, "interband_ε2": {"0.5 eV": 2.1, "0.75 eV": 4.8, "1 eV": 11, "1.25 eV": 26, "1.5 eV": 34, "2 eV": 19, "3 eV": 20, "5 eV": 4.7}, "colour_CIELAB": {"L*": 74, "a*": 2, "b*": -5, "C*": 5}, "sunlight_absorbed_by_an_opaque_piece_percent": 48, "daylight_through_a_10_nm_film_percent": 23, "width_of_hyperbolic_range_eV": 0.0, "absorption_of_a_small_sphere_in_water_um2_per_um3": {"400 to 700 nm": 11, "700 to 1350 nm": 3.2}, "mean_interband_ε2_from_800_to_2500_nm": 16}, "measured": ["The measured plasma energy is 1.09 eV, in the basal plane, at 10 K, from infrared reflectivity, on a single crystal (Lee et al., arXiv:2610.30978, 2026)."], "ground_state": {"method": "r²SCAN+rVV10", "program": "dft", "energy_above_hull_meV_per_atom": 0, "magnetic_order": "none"}, "notes_on_the_results": {"notes": ["In this method it is a semimetal, whose few free carriers depend on how the Fermi level is smeared. Their plasma energy comes out about 0.9 eV (0.9 across c and 1.0 along c), which is too rough to count as a value, and the plasmon gets none either.", "Up to 8 eV, the mean ε₂ of the transitions between bands has local peaks of 35 at 1.4 eV, 7.4 at 5.3 eV and 7.2 at 6.3 eV. It first reaches 1 at 0.42 eV.", "At 633 nm, by axis, ε is 8.3 + 24i across c and 6.4 + 10i along c. Depending on the polarisation, it reflects 53% across c and 37% along c, a contrast of 16 points.", "Between 0.5 and 5 eV, a small sphere of it in water absorbs with its most prominent peak at 4.28 eV, where its cross-section for each volume is 71 μm² per μm³ and ε is −2.4 + 5.5i for the polarisation that absorbs most. The sphere's plasmon needs ε₁ near −3.5 and a small ε₂.", "From 6.29 eV to 7.12 eV, ε₁ is negative for one polarisation and positive for another, and that is the widest of several such stretches. But to count as hyperbolic it has to be larger in size than ε₂ in both, and no such range is 0.05 eV wide. Within that stretch it comes nearest at 6.52 eV, where ε is 1.5 + 7.0i across c and −1.4 + 6.3i along c.", "The remaining notes are on the crystal's structure and ground state.", "The crystal's relaxation moved far from the starting structure.", "The crystal's relaxation began in space group C2/m with 3 atoms in the primitive cell, and ended within 0.03 Å of the higher symmetry of space group P-3m1."]}, "run_times": {"this_property": ["r²SCAN+rVV10 single point with independent-particle optics (3 atoms, 960 k-points, 24 empty bands): 22 min on 4 vCPUs (AMD EPYC)."]}}